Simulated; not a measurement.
{"material": "amorphous Si₇₉P₂₁ oxide", "family": "silicate glasses and oxynitrides", "design": {"base": "Si", "second": "P", "second_percent": 21, "third": null, "third_percent": 0, "fourth": null, "fourth_percent": 0, "nitrogen": 0}, "nominal_atomic_percent": {"O": 67.79, "P": 6.76, "Si": 25.44}, "method": "One cell of this glass, which learned potentials quenched from the melt and DFT then relaxed. One cell's values scatter about the glass's. Springs kept the hot anions from pairing. So fast a quench leaves more disorder than a real glass has, and the composition may really crystallise or unmix. VASP then calculated the cells in r²SCAN+rVV10 at one k-point, without spin. A cell counts as relaxed if no force is over 0.15 eV/Å. A learned potential proposes how the ions follow a strain or a field, and directions in which it slides are pinned. That can leave one cell's modulus a fifth too high. The moduli are Voigt's averages, an upper bound. Neighbours are counted within 1.32 times the cation's usual distance to its three nearest anions, and their means are over the cations. The mean bond length averages each kind of bond's median. The formation energy is from the elements' crystals and molecules, whose runs had their own cutoff and k-meshes, with no correction. The electrons' responses are plain r²SCAN's. The spectrum is of independent electrons on a finer mesh, with the empty bands raised by HSE06's shift. Tauc's line is fitted where α is 30,000 to 200,000 per cm, and no gap is given where it ends well below the cells' lowest transitions. The index is at 633 nm, from ε∞ in a finite field, with that spectrum's dispersion.", "check_against_measurements": {"summary": "Against measurements on dense films and bulk glasses of oxides and oxynitrides, this method's mean error, and its root-mean-square error in a change, were: density 1% low and 5% (45 cases); Young's modulus 18% low and 21% (29 cases); index 1% high and 3% (34 cases); dielectric constant κ 3% low and 37% (76 cases); Tauc gap 13% low and 23% (31 cases, and 1 with no value). Over amorphous materials of all sorts, they were 1% high and 2% for 50 bond lengths, and 1% high and 13% for 53 coordination numbers. No formation energy or thermal conductivity was compared.", "properties": {"density": {"bar": "met", "least_change_taken_as_resolved": "12%"}, "Young's modulus": {"bar": "missed, with an error in a change of 21% (23% among films), against a bar of 11% and 64% for predicting no change", "least_change_taken_as_resolved": "26%"}, "refractive index": {"bar": "missed, with an error in a change of 4.1% among films, against a bar of 3.5% and 19% for predicting no change", "least_change_taken_as_resolved": "7%"}, "dielectric constant κ": {"bar": "missed, with an error in a change of 37% (45% among films), against a bar of 15% and 90% for predicting no change", "least_change_taken_as_resolved": "45%"}, "Tauc gap": {"bar": "missed, with an error in a change of 23%, against a bar of 9% and 39% for predicting no change", "least_change_taken_as_resolved": "26%"}, "mean bond length": {"bar": "missed, with an error in a change of 2.7% among films, against a bar of 2% and 22% for predicting no change", "least_change_taken_as_resolved": "4%"}, "mean coordination number": {"bar": "missed, with an error in a change of 13% (15% among films), against a bar of 10% and 69% for predicting no change", "least_change_taken_as_resolved": "17%"}}}, "atoms_in_the_cell": {"O": 70, "P": 8, "Si": 25}, "density_g_per_cm3": 2.233, "youngs_modulus_gpa": 67.196, "mean_coordination": 4.03, "mean_bond_length_angstrom": 1.604, "formation_energy_ev_per_atom": -2.786, "static_dielectric_constant": 3.878, "refractive_index": 1.464, "tauc_gap_ev": 8.094, "bulk_modulus_gpa": 34.606, "shear_modulus_gpa": 28.561, "electronic_dielectric_constant": 2.122, "hse06_gap_between_levels_at_gamma_ev": 6.362, "failures": [], "structure_from_the_learned_potential": {"cubic_cell_side_angstrom": 11.522, "positions_angstrom": {"O": [[6.522, 4.17, 1.684], [1.055, 10.685, 3.909], [0.829, 3.841, 4.675], [7.078, 9.122, 8.172], [9.559, 0.271, 4.542], [6.341, 1.371, 0.764], [8.023, 0.205, 9.467], [1.2, 9.042, 5.846], [5.588, 8.891, 3.591], [2.257, 2.099, 6.201], [1.318, 0.586, 10.758], [3.131, 10.184, 10.892], [7.602, 4.057, 3.995], [7.312, 2.381, 8.534], [5.386, 5.558, 6.229], [0.704, 5.643, 9.153], [6.01, 2.154, 3.205], [1.262, 4.633, 7.001], [6.321, 11.499, 7.488], [3.698, 7.145, 1.272], [10.559, 10.541, 6.684], [2.079, 3.615, 10.017], [9.423, 9.762, 9.41], [6.734, 4.235, 10.621], [5.298, 9.303, 6.181], [4.559, 9.76, 8.621], [1.896, 11.174, 1.544], [0.39, 6.969, 1.448], [10.765, 3.692, 8.315], [11.473, 8.42, 7.726], [2.24, 5.078, 1.628], [2.415, 6.026, 10.867], [7.006, 8.861, 1.413], [4.393, 4.856, 0.324], [8.025, 6.598, 4.439], [8.175, 9.146, 3.8], [1.405, 8.299, 3.471], [10.718, 5.969, 7.202], [9.905, 4.848, 4.871], [10.262, 7.638, 3.35], [0.797, 10.386, 8.785], [0.974, 1.445, 8.312], [7.779, 8.103, 10.536], [6.612, 11.105, 2.771], [5.202, 2.266, 10.04], [11.2, 4.688, 2.494], [10.454, 0.485, 9.711], [8.755, 0.898, 6.948], [11.361, 9.522, 1.857], [5.914, 3.064, 6.044], [3.026, 4.795, 5.315], [4.128, 7.173, 4.811], [5.039, 4.768, 3.716], [3.255, 9.609, 4.52], [0.994, 6.305, 5.074], [0.309, 4.824, 11.45], [3.72, 1.057, 0.319], [5.258, 8.599, 10.905], [6.454, 6.483, 0.475], [7.708, 4.848, 6.493], [10.988, 0.554, 2.314], [11.284, 1.467, 6.15], [5.876, 4.389, 8.255], [1.496, 11.235, 6.607], [9.092, 10.994, 0.117], [9.056, 7.461, 8.33], [8.433, 1.374, 2.37], [5.51, 11.193, 10.541], [10.279, 2.6, 3.671], [9.638, 8.026, 5.838]], "P": [[1.232, 1.239, 6.763], [1.504, 4.999, 5.477], [1.732, 9.416, 4.493], [3.271, 5.874, 0.711], [9.26, 11.118, 10.198], [6.216, 4.32, 6.73], [1.424, 4.867, 10.329], [11.509, 4.871, 7.927]], "Si": [[6.846, 1.099, 2.276], [4.585, 9.899, 10.241], [6.288, 3.274, 9.397], [6.057, 4.948, 0.38], [10.032, 0.41, 6.09], [6.594, 8.037, 0.096], [0.045, 8.082, 2.543], [6.227, 3.759, 3.218], [10.255, 7.536, 7.251], [8.317, 5.092, 4.971], [5.2, 1.118, 11.186], [6.883, 9.52, 2.874], [4.62, 8.717, 4.835], [0.622, 5.38, 1.431], [4.391, 5.59, 4.945], [7.58, 0.867, 8.039], [0.482, 9.921, 7.209], [2.525, 11.51, 0.098], [0.535, 10.903, 2.331], [8.288, 8.617, 9.117], [0.532, 0.32, 9.392], [10.912, 4.011, 3.931], [9.779, 1.162, 3.207], [9.022, 7.885, 4.364], [5.809, 9.946, 7.594]]}}, "structure_relaxed_by_dft": {"cubic_cell_side_angstrom": 11.545, "positions_angstrom": {"O": [[6.547, 4.201, 1.709], [1.062, 10.694, 3.91], [0.833, 3.87, 4.7], [7.092, 9.147, 8.178], [9.573, 0.279, 4.539], [6.35, 1.378, 0.766], [8.051, 0.209, 9.476], [1.185, 9.07, 5.85], [5.588, 8.938, 3.601], [2.222, 2.113, 6.196], [1.32, 0.584, 10.763], [3.136, 10.211, 10.904], [7.615, 4.049, 4.023], [7.333, 2.385, 8.565], [5.387, 5.548, 6.263], [0.708, 5.63, 9.186], [6.028, 2.155, 3.208], [1.267, 4.668, 7.019], [6.33, 11.525, 7.507], [3.699, 7.162, 1.252], [10.558, 10.562, 6.68], [2.069, 3.596, 10.026], [9.436, 9.788, 9.414], [6.752, 4.235, 10.664], [5.306, 9.325, 6.194], [4.572, 9.783, 8.641], [1.893, 11.192, 1.533], [0.397, 6.978, 1.453], [10.802, 3.695, 8.308], [11.483, 8.444, 7.731], [2.257, 5.095, 1.635], [2.441, 5.997, 10.884], [7.017, 8.872, 1.424], [4.414, 4.867, 0.351], [8.044, 6.594, 4.437], [8.179, 9.151, 3.818], [1.391, 8.304, 3.486], [10.746, 5.984, 7.245], [9.925, 4.844, 4.897], [10.276, 7.649, 3.355], [0.812, 10.411, 8.776], [0.974, 1.444, 8.309], [7.788, 8.144, 10.556], [6.651, 11.128, 2.766], [5.219, 2.274, 10.062], [11.241, 4.698, 2.515], [10.48, 0.471, 9.695], [8.757, 0.907, 6.951], [11.381, 9.54, 1.866], [5.951, 3.066, 6.097], [3.02, 4.832, 5.332], [4.165, 7.183, 4.828], [5.055, 4.762, 3.75], [3.244, 9.598, 4.539], [0.985, 6.333, 5.1], [0.333, 4.821, 11.485], [3.724, 1.056, 0.309], [5.266, 8.626, 10.935], [6.47, 6.503, 0.462], [7.721, 4.872, 6.512], [11.013, 0.551, 2.322], [11.283, 1.477, 6.165], [5.922, 4.408, 8.29], [1.465, 11.273, 6.589], [9.137, 11.03, 0.093], [9.066, 7.478, 8.348], [8.456, 1.39, 2.366], [5.522, 11.219, 10.562], [10.313, 2.604, 3.678], [9.647, 8.019, 5.849]], "P": [[1.208, 1.247, 6.762], [1.502, 5.029, 5.495], [1.724, 9.422, 4.497], [3.287, 5.882, 0.712], [9.286, 11.144, 10.196], [6.241, 4.332, 6.763], [1.435, 4.851, 10.357], [11.541, 4.883, 7.947]], "Si": [[6.869, 1.104, 2.275], [4.594, 9.923, 10.262], [6.313, 3.281, 9.431], [6.08, 4.964, 0.396], [10.031, 0.415, 6.092], [6.604, 8.062, 0.098], [0.035, 8.093, 2.544], [6.243, 3.759, 3.234], [10.269, 7.548, 7.268], [8.335, 5.092, 4.986], [5.211, 1.122, 11.208], [6.896, 9.54, 2.881], [4.629, 8.737, 4.847], [0.634, 5.389, 1.445], [4.403, 5.597, 4.968], [7.59, 0.872, 8.052], [0.466, 9.947, 7.204], [2.527, 11.534, 0.089], [0.537, 10.922, 2.331], [8.298, 8.64, 9.129], [0.54, 0.319, 9.394], [10.938, 4.017, 3.95], [9.802, 1.172, 3.203], [9.034, 7.889, 4.37], [5.816, 9.971, 7.606]]}}, "run_times": ["melt and quench on the learned potential PET-MAD-S 1.6, 6 runs (96 to 103 atoms): 3,487 to 7,822 s each on 4 vCPUs (AMD EPYC, Intel Xeon).", "r²SCAN+rVV10 relaxation in VASP, 6 runs (96 to 103 atoms): 222 to 400 s each on 16 vCPUs (AMD EPYC, Intel Xeon).", "r²SCAN response to a field in VASP, 4 runs (96 to 103 atoms): 679 to 1,513 s each on 16 vCPUs (AMD EPYC, Intel Xeon).", "r²SCAN+rVV10 force constants in VASP, 4 runs (96 to 103 atoms): 405 to 556 s each on 16 vCPUs (AMD EPYC, Intel Xeon).", "r²SCAN+rVV10 elastic constants in VASP, 6 runs (96 to 103 atoms): 560 to 1,078 s each on 16 vCPUs (AMD EPYC, Intel Xeon).", "HSE06 levels in VASP, 4 runs (96 to 103 atoms): 90 to 153 s each on 16 vCPUs (AMD EPYC).", "r²SCAN optical spectrum in VASP, 4 runs (96 to 103 atoms): 426 to 744 s each on 16 vCPUs (AMD EPYC, Intel Xeon).", "r²SCAN response to a field in VASP (again, by damped steps, as the Born charges had missed their sum rule), 2 runs (99 to 103 atoms): 1,338 to 1,549 s each on 16 vCPUs (AMD EPYC, Intel Xeon)."]}